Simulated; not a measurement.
{"formula": "CeSc2WO8", "space_group": "Cmmm", "property": "band gap", "method": {"name": "HSE06, without phonons or spin–orbit coupling, but for the values that name the coupling", "program": "dft", "known_error": "In our three tests on gaps that end in an empty f level, HSE06 without spin–orbit coupling lay 0 to 1.1 eV above the measured optical gap."}, "notes": ["The change that spin–orbit coupling makes to the gap is from HSE06 made self-consistent with it.", "Coordinates of k are in the reciprocal axes of the conventional cell."], "values": {"band_gap_eV": 3.59, "gap_type": "indirect", "valence_top_at": "zone-boundary point k = (0, 1, 0.5)", "conduction_bottom_at": "zone-boundary point k = (0, 0, 0.5)", "least_direct_gap_eV": 3.63, "least_direct_gap_at": "zone-boundary point k = (0, 1, 0.5)", "band_gap_with_spin_orbit_eV": 3.56, "gap_type_with_spin_orbit": "direct, or nearly so", "least_direct_gap_with_spin_orbit_eV": 3.56}, "structure": {"cell": {"a": 6.733, "b": 6.811, "c": 6.61}, "sites": [["Ce", "2a", 0, 0, 0], ["Sc", "4l", 0, 0.5, 0.2569], ["W", "2d", 0, 0, 0.5], ["O", "4g", 0.3143, 0, 0], ["O", "4h", 0.2867, 0, 0.5], ["O", "8n", 0, 0.1918, 0.2877]], "relaxed_in": "r²SCAN", "starting_structure": "a calculated one from the Alexandria database"}, "ground_state": {"method": "r²SCAN", "program": "dft", "energy_above_hull_meV_per_atom": 67, "band_gap_eV": 2.07, "band_gap_with_spin_orbit_eV": 1.97, "magnetic_order": "none"}, "run_times": {"this_property": ["HSE06 single point with band energies (12 atoms, 64 k-points, bands at 2 k-points): 43 s on 16 vCPUs (Intel Xeon).", "HSE06 single point (12 atoms, 32 k-points): 28 s on 16 vCPUs (Intel Xeon).", "HSE06+SOC single point (12 atoms, 32 k-points): 2.4 min on 16 vCPUs (Intel Xeon).", "Together these used 58 vCPU-minutes."]}}